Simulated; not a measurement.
{"formula": "Dy2VO5", "space_group": "P2_1/c", "property": "dielectric response", "method": {"name": "r²SCAN+U (U = 1 eV on V) finite displacements for the vibrations and the Born charges, by forces and Berry phases, and HSE06 perturbation theory for the electronic permittivity, at 0 K, in its magnetic order", "program": "our DFT code", "known_error": "In our tests of this method on magnetic insulators in which HSE06 gave a value, most of them with a U, the electronic permittivity was typically 5% from the measured one (12 crystals, whose mean errors reached 10%), and the static one typically 7% (15, many measured at room temperature, whose mean errors reached 21%), but no tested crystal had 4f in the core."}, "notes": ["Perturbation theory here doesn't take r²SCAN with spin, so the electronic permittivity is HSE06's, on the same structure.", "The indices and the reflectance, at normal incidence, hold well below the gap and above the vibrations, and the polarisability is by Clausius and Mossotti's relation. A single permittivity is a mean over directions, and the single index and the reflectance follow from the mean electronic permittivity. The principal indices are listed lowest first, and the birefringence is their spread.", "Tensors have x along a and y in the plane of a and b, and a Born tensor is that of the atom at its site's listed position, with a row for each direction of the field. An element's sites are numbered in the structure's order.", "The listed frequencies are harmonic, at Γ and transverse, with each degenerate set given once. Stability away from Γ wasn't calculated.", "The remaining notes are on the crystal's structure and ground state.", "Dy is calculated as trivalent, with its 4f electrons held in the core, so their moment and levels are left out. Its PAW file is pslibrary's, regenerated with an added f projector that was set by agreement with VASP.", "r²SCAN+U can choose the wrong magnetic order, or give one to a crystal that really has none.", "A U can give moments to a compound with one d electron that really has none, as it does the metal SrVO₃, and VO₂, whose ions really pair."], "caution": "Some of these results are doubtful; see the notes after them.", "values": {"static_permittivity": 15.9, "electronic_permittivity": 3.97, "ionic_permittivity": 12.0, "refractive_index": 1.99, "principal_refractive_indices": [1.908, 2.029, 2.041], "birefringence": 0.134, "reflectance_below_the_gap": 0.11, "electronic_polarisability_Å3_per_formula_unit": 12.8, "static_permittivity_tensor": [[18.8, 0, 2.8], [0, 13.6, 0], [2.8, 0, 15.5]], "electronic_permittivity_tensor": [[3.96, 0, 0.22], [0, 4.17, 0], [0.22, 0, 3.79]], "born_charges_e": [{"site": "Dy1", "mean": 3.78, "tensor": [[3.55, -0.45, 0.29], [0.03, 3.82, 0.16], [0.32, 0.21, 3.96]]}, {"site": "Dy2", "mean": 4.22, "tensor": [[4.15, 0.04, 0.07], [0.22, 4.44, 0.18], [-0.23, -0.03, 4.08]]}, {"site": "V", "mean": 4.22, "tensor": [[4.54, 0.63, 0.85], [0.33, 4.74, -0.12], [0.99, 0, 3.39]]}, {"site": "O1", "mean": -2.29, "tensor": [[-3.36, 0.29, -0.18], [0.45, -1.7, 0.03], [-0.17, -0.01, -1.8]]}, {"site": "O2", "mean": -2.57, "tensor": [[-2.63, -0.17, -0.2], [-0.33, -2.52, 0.11], [-0.24, 0.02, -2.55]]}, {"site": "O3", "mean": -2.38, "tensor": [[-1.85, 0.17, -0.26], [0.02, -2.42, 0.64], [-0.12, 1.0, -2.85]]}, {"site": "O4", "mean": -2.38, "tensor": [[-1.6, -0.38, -0.24], [-0.22, -2.56, -0.89], [-0.25, -1.12, -2.98]]}, {"site": "O5", "mean": -2.61, "tensor": [[-2.79, 1.03, -0.32], [1.05, -3.8, 0.14], [-0.32, -0.04, -1.24]]}], "infrared_active_frequencies_cm-1": [84, 86, 92, 98, 116, 127, 133, 142, 159, 161, 172, 187, 198, 204, 207, 230, 231, 255, 261, 270, 278, 297, 303, 313, 322, 341, 355, 366, 382, 402, 411, 435, 472, 488, 502, 514, 539, 598, 602, 622, 657, 702, 724, 787, 821], "permittivity_that_each_adds": [0.03, 0.39, 0.01, 0.98, 0.0, 0.01, 0.03, 0.43, 0.0, 0.47, 0.03, 0.46, 1.1, 0.02, 0.61, 1.44, 0.51, 0.38, 0.18, 0.19, 0.04, 0.01, 0.27, 0.48, 0.04, 1.49, 0.58, 0.06, 0.03, 0.01, 0.02, 0.13, 0.07, 0.13, 0.04, 0.03, 0.03, 0.0, 0.42, 0.3, 0.0, 0.49, 0.01, 0.01, 0.01], "other_optical_frequencies_cm-1": [63, 79, 91, 99, 102, 115, 123, 134, 136, 136, 150, 158, 170, 180, 180, 205, 208, 239, 246, 255, 272, 279, 282, 293, 326, 330, 335, 350, 352, 371, 388, 400, 413, 414, 439, 442, 467, 481, 510, 571, 585, 618, 640, 695, 724, 773, 783, 817], "highest_polar_longitudinal_frequency_cm-1": 862}, "structure": {"cell": {"a": 9.171, "b": 7.018, "c": 6.703, "beta": 95.24}, "sites": [["Dy", "4e", 0.0287, 0.1184, 0.2325], ["Dy", "4e", 0.3484, 0.1476, -0.0413], ["V", "4e", 0.3075, 0.6023, -0.0386], ["O", "4e", 0.1095, 0.6421, 0.9567], ["O", "4e", 0.1042, 0.1193, 0.9104], ["O", "4e", 0.2789, 0.0829, 0.2666], ["O", "4e", 0.3775, 0.0671, 0.6391], ["O", "4e", 0.3982, 0.6757, 0.4841]], "relaxed_in": "r²SCAN+U (U = 1 eV on V)", "starting_structure": "a calculated one from the Materials Project"}, "ground_state": {"method": "r²SCAN+U", "program": "our DFT code", "energy_above_hull_meV_per_atom": 41, "magnetic_order_without_4f_moments": "antiferromagnetic"}, "notes_on_the_results": {"notes": ["Of the 12.0 that the ions add to the mean permittivity, 1.49 comes from the vibration at 341 cm⁻¹ (kinetic energy 83% O and 12% V), 1.44 from that at 230 cm⁻¹ (56% O, 24% Dy and 20% V) and 1.10 from that at 198 cm⁻¹ (45% Dy, 35% O and 21% V). The lowest vibration that adds 0.1 or more is at 86 cm⁻¹ (87% Dy), and adds 0.39. The polar vibrations' mean frequency, weighted by what each adds and taken over inverse squares, is 189 cm⁻¹.", "The lowest optical vibration's kinetic energy is 72% Dy, 16% V and 13% O, and the highest one's 92% O.", "Where the gap without exact exchange is narrow or closed, as it is here, HSE06's electronic permittivity can be far off.", "The structure's symmetry forbids piezoelectricity.", "For comparison, the crystal was relaxed again and calculated wholly in PBEsol, with a U of 2.4 eV on V. Its volume there is 1.4% smaller. Its gap on the k-mesh is then 1.45 eV. That gives a mean electronic permittivity of 4.65 and a static one of 16.8, with the lowest vibration at 62 cm⁻¹. That relaxation, and any run in PBEsol with phonons or Berry phases, count in this record's times, but not in its values."]}, "run_times": {"this_property": ["Our DFT code, r²SCAN+U finite-difference Γ-point phonons with their ground state (32 atoms, 60 k-points, spin-polarised): 2.4 h on 16 vCPUs (Intel Xeon).", "Our DFT code, r²SCAN+U single point with Berry-phase polarisation, 49 runs (32 atoms, 144 k-points, spin-polarised): 79 s to 9.4 min each on 16 vCPUs, summing to 2.2 h.", "Our DFT code, HSE06 single point (32 atoms, 24 k-points, spin-polarised): 16 min on 16 vCPUs (Intel Xeon).", "Our DFT code, HSE06 DFPT permittivity and Born charges with their ground state (32 atoms, 24 k-points, spin-polarised): 44 min on 32 vCPUs (Intel Xeon).", "Our DFT code, PBEsol+U single point, 2 runs (32 atoms, 24 k-points, spin-polarised): 1.9 to 2.0 min each on 4 vCPUs (Intel Xeon).", "Our DFT code, PBEsol+U single point (32 atoms, 96 k-points, spin-polarised): 1.7 min on 16 vCPUs (Intel Xeon).", "Our DFT code, PBEsol+U search for the lowest filling of the orbitals (32 atoms, 8 k-points, spin-polarised, light settings): 2.9 min on 4 vCPUs (Intel Xeon).", "Our DFT code, PBEsol+U relaxation (32 atoms, 24 k-points, spin-polarised, 7 steps): 2.5 min on 16 vCPUs (Intel Xeon).", "Our DFT code, PBEsol+U single point with band energies, 3 runs (32 atoms, 96 k-points, spin-polarised): from 98 s (bands at 17 k-points) to 2.9 min (bands at 54 k-points) on 16 vCPUs (Intel Xeon), summing to 7.2 min.", "Our DFT code, PBEsol+U DFPT Γ-point phonons, permittivity and Born charges with their ground state (32 atoms, 60 k-points, 96-point k-mesh for the field's response in a reduced basis, spin-polarised): 2.7 h on 32 vCPUs (Intel Xeon).", "Together these used 191 vCPU-hours."]}}